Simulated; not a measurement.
{"formula": "La2Au5Si3", "space_group": "Ibam", "property": "plasma frequency and Fermi velocity", "method": {"name": "r²SCAN", "program": "The DFT code and BoltzTraP2 26.3.1", "known_error": "In our tests on 28 metals, its plasma frequencies missed the measured ones by 13% in the median and were mostly too high, most of all in the magnets Fe and FeSn, at 1.7 and 2.6 times the measured."}, "notes": ["BoltzTraP2 interpolated the bands from 1718 irreducible k-points. The sums over the Fermi surface are at 300 K, without spin–orbit coupling. The plasma frequency is Drude's, unscreened. All electrons are taken to have one mean free path λ, which isn't calculated. Correlations that make electrons heavier are left out."], "values": {"plasma_frequency_eV": 3.45, "rms_fermi_velocity_1e5_m_per_s": 4.84, "resistivity_times_mean_free_path_1e-16_ohm_m2": 21.1, "lowest_plasma_frequency_eV": 3.36, "highest_plasma_frequency_eV": 3.55, "resistivity_times_mean_free_path_along_best_axis_1e-16_ohm_m2": 20.3, "resistivity_times_mean_free_path_along_worst_axis_1e-16_ohm_m2": 22.2}, "structure": {"cell": {"a": 10.16, "b": 12.805, "c": 6.247}, "sites": [["La", "8j", 0.2416, 0.3713, 0], ["Au", "4a", 0, 0, 0.25], ["Au", "8g", 0, 0.2309, 0.25], ["Au", "8j", 0.1263, 0.6145, 0], ["Si", "4b", 0.5, 0, 0.25], ["Si", "8j", 0.1352, 0.1204, 0]], "relaxed_in": "r²SCAN", "starting_structure": "a calculated one from the Alexandria database"}, "ground_state": {"method": "r²SCAN", "program": "dft", "energy_above_hull_meV_per_atom": 4, "magnetic_order": "none"}, "notes_on_the_results": {"notes": ["The plasma frequency is 3.55 eV along c, 3.44 along a and 3.36 along b, with a root mean square of 3.45. On their own k-mesh, these sums have 0.39 states per eV and atom at the Fermi level.", "The resistivity times λ is 20.3 × 10⁻¹⁶ Ω m² along c, 21.0 along a and 22.2 along b, with a harmonic mean of 21.1."]}, "run_times": {"this_property": ["r²SCAN single point with band energies, 10 runs (20 atoms, 135 k-points): from 18 s (bands at 38 k-points) to 1.7 min (bands at 859 k-points) on 16 vCPUs (AMD EPYC), summing to 11 min.", "BoltzTraP2, band interpolation and Boltzmann transport, 5 runs (20 atoms): from 2 s (7 bands, 38 irreducible k-points) to 19 s (9 bands, 1,718 irreducible k-points) on 4 vCPUs (AMD EPYC), summing to 32 s.", "Together these used 3.1 vCPU-hours."]}}